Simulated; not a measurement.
{"formula": "VO(PO4)", "space_group": "Cc", "property": "relaxed structure and formation energy", "method": {"name": "r²SCAN", "program": "dft", "known_error": "On oxides and halides in our tests, it missed measured formation enthalpies by 0.07 eV per atom and volumes by 1% on average. Its competing phases and elements may have used any of our builds. Put on one zero, their energies agreed within 0.13 meV per atom in nine of ten, but about one magnetic run in fifty ended in another state."}, "notes": ["The hull is built from a list of measured and predicted phases of these elements, in the same method. Most of those were relaxed by a learned potential and then loosely by DFT, which in a few left the potential's cell as it was.", "In our tests the cohesive energies of 22 transition metals missed by 0.4 eV per atom on average, and a compound carries its elements' errors in proportion.", "A label such as O1 counts that element's sites, in the structure's order.", "A crystal with this formula and space group has been made, but this one began from another, predicted structure, and needn't have the same arrangement of atoms.", "The formation energy is relative to bcc V, black P (measured enthalpies usually start from red P or else from white P, which lies higher) and O₂ molecules.", "In our tests on thirteen oxides of pentavalent V, the gap in r²SCAN was from 13% narrower than the measured one to 30% wider, and more often wider."], "caution": "Some of these results are doubtful; see the notes after them.", "structure": {"cell": {"a": 7.241, "b": 6.946, "c": 7.253, "beta": 116.18}, "sites": [["V", "4a", 0, 0.2307, 0], ["P", "4a", 0.2083, 0.3754, 0.7094], ["O", "4a", 0.0482, 0.4935, 0.0433], ["O", "4a", 0.0989, 0.2445, 0.7982], ["O", "4a", 0.1932, 0.1547, 0.1931], ["O", "4a", 0.3059, 0.2462, 0.6057], ["O", "4a", 0.3739, 0.5044, 0.3789]], "relaxed_in": "r²SCAN", "before_relaxation": {"source": "a calculated one from the Materials Project", "space_group": "Cc", "cell": {"a": 6.861, "b": 7.77, "c": 7.51, "beta": 113.44}, "sites": [["V", "4a", 0, 0.2313, 0], ["P", "4a", 0.2099, 0.4249, 0.7117], ["O", "4a", 0.0153, 0.4613, 0.0902], ["O", "4a", 0.1484, 0.3062, 0.8444], ["O", "4a", 0.1933, 0.1487, 0.1821], ["O", "4a", 0.2677, 0.3093, 0.5713], ["O", "4a", 0.4045, 0.4626, 0.3274]]}}, "values": {"formation_energy_eV_per_atom": -2.431, "energy_above_hull_meV_per_atom": 0, "cohesive_energy_eV_per_atom": 5.61, "band_gap_eV": 2.03, "gap_is_direct": false, "least_direct_gap_eV": 2.06, "density_g_per_cm3": 3.29, "volume_Å3_per_atom": 11.69, "magnetic_order": "none", "dimensions_of_bonding": 3, "is_polar": true, "nearest_neighbours_Å": {"P–O": 1.52, "V–O": 1.57}, "neighbours": {"V": "5 O (1 at 1.57 and 4 at 1.86 to 1.89 Å) [VO₅ square pyramid; 1 more O at 2.48 Å]", "P": "4 O (1 at 1.52, 2 at 1.53 and 1 at 1.55 Å)", "O1, O2, O4 and O5": "1 P at 1.52 to 1.55 Å and 1 V at 1.86 to 1.89 Å (P–O–V 137 to 153°)", "O3": "1 V at 1.57 Å"}, "shortest_distances_of_other_pairs_Å": {"V–V": 3.84}, "lowest_mixture_of_other_formulas": [{"formula": "V2(PO4)3", "space_group": "P2_1/c", "share_of_atoms": 0.809, "formation_energy_eV_per_atom": -2.405, "structure_is_from": "the Materials Project"}, {"formula": "V2O5", "space_group": "P4/n", "share_of_atoms": 0.167, "formation_energy_eV_per_atom": -2.478, "structure_is_from": "our own calculations"}, {"formula": "O2", "space_group": "C2/m", "share_of_atoms": 0.024, "formation_energy_eV_per_atom": -0.028, "structure_is_from": "the Materials Project"}], "energy_above_that_mixture_meV_per_atom": -71}, "measured": ["Measured on VOPO4 (phase not stated): formation enthalpy -1658.5 kJ/mol, or -2.4556 eV/atom (298 K).", "Measured on VOPO4 (phase not stated): formation enthalpy -1658.5 kJ/mol (298 K).", "Measured on VPO5 (Pnma): volume 11.87 Å³/atom (diffraction)."], "notes_on_the_results": {"notes": ["DFT reaches this structure both by itself and after a learned potential has taken the relaxation's first steps. No distortion of lower symmetry was looked for, except any that an order of spins or orbitals brings, so the crystal may be unstable against one.", "The crystal's relaxation moved far from the starting structure.", "Through its 5 O, V shares corners with 4 P. Through its 4 O, P shares corners with 4 V.", "The V₂O₅ in the mixture lies 12 meV per atom below a measured form, which is in space group Pmmn (COD 2020756).", "Another structure of this formula, a measured one (COD 1526138) in space group Pnma, lies 1 meV per atom below the crystal, which counts as a tie, and its volume is about 2% larger.", "The relaxed crystal is itself among the listed phases, one from the Materials Project, and the Materials Project or the COD lists a sample in its space group.", "No moments survive from a start with parallel spins.", "The band gap is indirect, from the zone-boundary point k = (0.5, 0.5, −0.5) to Γ. The least direct gap lies at Γ. Here k is in the reciprocal axes of the conventional cell."]}, "run_times": {"relaxation_and_ground_state": ["The learned potential PET-OMat, first guess at the structure, which DFT may not use (14 atoms): 13 s on 4 vCPUs (AMD EPYC).", "r²SCAN single point, 3 runs (14 atoms): from 42 s (48 k-points, spin-polarised) to 51 s (243 k-points) on 4 vCPUs (Intel Xeon), summing to 2.3 min.", "r²SCAN relaxation (14 atoms, 75 k-points, 7 steps): 7 s on 16 vCPUs (AMD EPYC).", "r²SCAN relaxation, 2 runs (14 atoms, 36 k-points): 13 s (2 steps) and 22 s (9 steps) on 4 vCPUs (Intel Xeon).", "r²SCAN single point with band energies (14 atoms, 75 k-points, bands at 107 k-points): 17 s on 16 vCPUs (Intel Xeon).", "r²SCAN single point with band energies (14 atoms, 75 k-points, bands at 13 k-points): 11 s on 4 vCPUs (Intel Xeon).", "Together these used 20 vCPU-minutes."]}}